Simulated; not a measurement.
{"formula": "La2PdO4", "space_group": "P4/ncc", "property": "phonon spectrum", "method": {"name": "harmonic phonons by finite displacements in r²SCAN", "program": "The DFT code for the forces and phonopy 4.13 for the interpolation, with our own scripts for the force constants and sums", "known_error": "In our tests of r²SCAN on insulators without moments, the highest optical frequency at Γ, without any longitudinal shift, was typically 1.3% from the measured one (91 crystals) and the entropy at 298 K 1.2% (62), with nine in ten within about 6 and 4%, but one soft polar mode was 30% too low."}, "notes": ["The force constants are from frozen waves at 6 distinct wavevectors, on a superlattice that is at least 13 Å across.", "The LO–TO splitting is from Born charges and ε∞ found by perturbation theory with r²SCAN.", "The optical frequencies at Γ are without the shift of the longitudinal modes.", "The sums over the modes are given whether or not the crystal survives to each temperature, and leave out anharmonicity and thermal expansion.", "An instability between the calculated wavevectors could be missed, as could a weak one to a uniform strain.", "The Debye temperature is that of a Debye spectrum with the same mean frequency, and can lie far from the usual one, which rests on the sound waves.", "The dispersion's lines are in the reciprocal axes of the conventional cell, and run from Γ up to the wave that doubles the primitive cell. A point with * is interpolated, which is least sure for the lowest branches, and can make a real mode imaginary. At ζ = 0 the longitudinal modes have their shift for that direction.", "The remaining notes are on the crystal's structure and ground state.", "In our tests on compounds of Rh, Ir, Pd, Pt or Au with oxygen or a halogen, the gap in r²SCAN was typically 30 to 50% narrower than HSE06's, which may itself be too wide."], "caution": "The crystal's structure or ground state is in some doubt; see the notes after the results.", "structure": {"origin_choice": 2, "cell": {"a": 8.177, "c": 6.742}, "sites": [["La", "8f", 0.0708, 0.9292, 0.25], ["Pd", "4c", 0.25, 0.25, 0.062], ["O", "16g", 0.0091, 0.1796, 0.0735]], "relaxed_in": "r²SCAN", "starting_structure": "a calculated one from the Open Quantum Materials Database"}, "values": {"has_imaginary_modes": false, "highest_frequency_cm-1": 566, "optical_frequencies_at_gamma_cm-1": [63, 63, 73, 78, 78, 82, 84, 95, 108, 116, 116, 120, 120, 122, 123, 127, 130, 130, 130, 131, 131, 134, 139, 139, 149, 151, 153, 169, 169, 181, 181, 188, 228, 255, 255, 259, 259, 283, 294, 295, 296, 296, 302, 307, 314, 323, 329, 335, 347, 349, 355, 355, 359, 368, 368, 373, 374, 374, 413, 413, 426, 433, 434, 434, 435, 442, 442, 447, 452, 452, 453, 471, 471, 490, 505, 513, 518, 525, 537, 537, 542], "highest_longitudinal_frequency_at_gamma_cm-1": 562, "frequencies_at_zone_boundary_cm-1": {"M": [45, 45, 60, 60, 63, 63, 73, 73, 83, 83, 97, 97, 103, 103, 111, 111, 115, 115, 123, 123, 135, 135, 143, 143, 146, 146, 167, 167, 169, 169, 169, 169, 183, 183, 193, 193, 247, 247, 273, 273, 285, 285, 290, 290, 302, 302, 307, 307, 317, 317, 345, 345, 351, 351, 361, 361, 368, 368, 386, 386, 397, 397, 425, 425, 428, 428, 441, 441, 445, 445, 453, 453, 462, 462, 484, 484, 507, 507, 515, 515, 534, 534, 562, 562], "X": [46, 46, 53, 53, 70, 70, 84, 84, 90, 90, 93, 93, 104, 104, 108, 108, 122, 122, 123, 123, 128, 128, 135, 135, 142, 142, 152, 152, 155, 155, 169, 169, 202, 202, 206, 206, 262, 262, 263, 263, 278, 278, 288, 288, 302, 302, 315, 315, 324, 324, 335, 335, 343, 343, 367, 367, 373, 373, 381, 381, 398, 398, 414, 414, 438, 438, 438, 438, 446, 446, 449, 449, 459, 459, 487, 487, 503, 503, 522, 522, 539, 539, 554, 554], "Z": [53, 53, 53, 53, 83, 83, 87, 87, 88, 88, 88, 88, 107, 107, 108, 108, 123, 123, 129, 129, 129, 129, 137, 137, 137, 137, 146, 146, 174, 174, 174, 174, 179, 179, 187, 187, 273, 273, 273, 273, 302, 302, 302, 302, 309, 309, 312, 312, 312, 312, 320, 320, 349, 349, 365, 365, 365, 365, 368, 368, 419, 419, 419, 419, 419, 419, 452, 452, 452, 452, 454, 454, 455, 455, 505, 505, 510, 510, 510, 510, 515, 515, 526, 526], "A": [57, 57, 57, 57, 78, 78, 78, 78, 88, 88, 88, 88, 100, 100, 100, 100, 130, 130, 130, 130, 132, 132, 132, 132, 157, 157, 157, 157, 168, 168, 168, 168, 184, 184, 184, 184, 276, 276, 276, 276, 300, 300, 300, 300, 311, 311, 311, 311, 323, 323, 323, 323, 339, 339, 339, 339, 370, 370, 370, 370, 421, 421, 421, 421, 427, 427, 427, 427, 446, 446, 446, 446, 478, 478, 478, 478, 519, 519, 519, 519, 531, 531, 531, 531], "R": [69, 69, 69, 69, 74, 74, 74, 74, 91, 91, 91, 91, 97, 97, 97, 97, 127, 127, 127, 127, 139, 139, 139, 139, 148, 148, 148, 148, 170, 170, 170, 170, 182, 182, 182, 182, 285, 285, 285, 285, 288, 288, 288, 288, 316, 316, 316, 316, 319, 319, 319, 319, 349, 349, 349, 349, 372, 372, 372, 372, 413, 413, 413, 413, 422, 422, 422, 422, 451, 451, 451, 451, 490, 490, 490, 490, 514, 514, 514, 514, 526, 526, 526, 526]}, "dispersion_cm-1": {"(ζ, 0, 0)": {"ζ = 0": [0, 0, 0, 63, 68, 73, 78, 78, 82, 84, 95, 108, 116, 120, 120, 122, 123, 123, 127, 130, 130, 130, 131, 131, 134, 139, 139, 149, 151, 153, 169, 181, 181, 188, 206, 228, 255, 258, 259, 259, 283, 294, 295, 296, 296, 302, 307, 314, 323, 329, 335, 347, 349, 355, 356, 359, 368, 373, 374, 374, 391, 413, 413, 426, 433, 434, 435, 442, 442, 447, 452, 452, 453, 467, 471, 490, 505, 513, 518, 525, 537, 537, 542, 562], "ζ = 1/4*": [24, 29, 46, 62, 66, 70, 74, 79, 82, 92, 96, 105, 111, 114, 115, 117, 121, 122, 126, 128, 128, 129, 131, 135, 136, 138, 145, 149, 155, 159, 165, 177, 188, 194, 205, 222, 258, 259, 261, 261, 281, 285, 289, 301, 301, 302, 303, 314, 327, 332, 333, 334, 345, 352, 360, 365, 372, 373, 374, 381, 393, 406, 414, 419, 436, 437, 437, 438, 443, 448, 449, 450, 461, 462, 473, 497, 503, 505, 519, 524, 537, 541, 545, 560], "ζ = 1/2": [46, 46, 53, 53, 70, 70, 84, 84, 90, 90, 93, 93, 104, 104, 108, 108, 122, 122, 123, 123, 128, 128, 135, 135, 142, 142, 152, 152, 155, 155, 169, 169, 202, 202, 206, 206, 262, 262, 263, 263, 278, 278, 288, 288, 302, 302, 315, 315, 324, 324, 335, 335, 343, 343, 367, 367, 373, 373, 381, 381, 398, 398, 414, 414, 438, 438, 438, 438, 446, 446, 449, 449, 459, 459, 487, 487, 503, 503, 522, 522, 539, 539, 554, 554]}, "(ζ, ζ, 0)": {"ζ = 0": [0, 0, 0, 63, 68, 73, 78, 78, 82, 84, 95, 108, 116, 120, 120, 122, 123, 123, 127, 130, 130, 130, 131, 131, 134, 139, 139, 149, 151, 153, 169, 181, 181, 188, 206, 228, 255, 258, 259, 259, 283, 294, 295, 296, 296, 302, 307, 314, 323, 329, 335, 347, 349, 355, 356, 359, 368, 373, 374, 374, 391, 413, 413, 426, 433, 434, 435, 442, 442, 447, 452, 452, 453, 467, 471, 490, 505, 513, 518, 525, 537, 537, 542, 562], "ζ = 1/4*": [24, 35, 63, 65, 67, 70, 71, 75, 85, 91, 93, 96, 100, 112, 112, 120, 120, 120, 122, 127, 131, 133, 134, 137, 140, 142, 145, 149, 162, 163, 171, 181, 186, 191, 196, 217, 252, 254, 269, 270, 278, 279, 295, 295, 300, 302, 306, 309, 326, 327, 334, 336, 345, 355, 358, 360, 366, 376, 386, 389, 391, 400, 416, 422, 435, 436, 437, 438, 439, 445, 449, 458, 460, 462, 473, 497, 501, 506, 518, 523, 532, 535, 551, 566], "ζ = 1/2": [45, 45, 60, 60, 63, 63, 73, 73, 83, 83, 97, 97, 103, 103, 111, 111, 115, 115, 123, 123, 135, 135, 143, 143, 146, 146, 167, 167, 169, 169, 169, 169, 183, 183, 193, 193, 247, 247, 273, 273, 285, 285, 290, 290, 302, 302, 307, 307, 317, 317, 345, 345, 351, 351, 361, 361, 368, 368, 386, 386, 397, 397, 425, 425, 428, 428, 441, 441, 445, 445, 453, 453, 462, 462, 484, 484, 507, 507, 515, 515, 534, 534, 562, 562]}, "(0, 0, ζ)": {"ζ = 0": [0, 0, 0, 63, 63, 73, 78, 78, 82, 84, 95, 108, 116, 116, 120, 120, 123, 127, 130, 130, 130, 131, 131, 134, 139, 139, 148, 149, 151, 153, 169, 169, 181, 181, 188, 228, 255, 255, 259, 259, 283, 295, 296, 296, 302, 307, 314, 320, 329, 335, 347, 349, 355, 355, 359, 368, 368, 373, 374, 374, 413, 413, 426, 433, 434, 434, 435, 442, 442, 447, 452, 452, 453, 456, 471, 471, 490, 505, 513, 525, 528, 537, 537, 542], "ζ = 1/4*": [29, 29, 64, 64, 67, 76, 76, 76, 83, 93, 96, 104, 107, 107, 111, 121, 124, 125, 125, 127, 127, 129, 135, 135, 137, 141, 141, 148, 164, 164, 166, 174, 182, 182, 183, 215, 259, 259, 278, 278, 289, 289, 290, 297, 303, 305, 311, 315, 323, 330, 343, 343, 348, 350, 362, 366, 366, 370, 370, 372, 415, 415, 422, 424, 427, 427, 442, 442, 447, 452, 453, 456, 457, 457, 485, 485, 495, 507, 516, 517, 524, 529, 529, 537], "ζ = 1/2": [53, 53, 53, 53, 83, 83, 87, 87, 88, 88, 88, 88, 107, 107, 108, 108, 123, 123, 129, 129, 129, 129, 137, 137, 137, 137, 146, 146, 174, 174, 174, 174, 179, 179, 187, 187, 273, 273, 273, 273, 302, 302, 302, 302, 309, 309, 312, 312, 312, 312, 320, 320, 349, 349, 365, 365, 365, 365, 368, 368, 419, 419, 419, 419, 419, 419, 452, 452, 452, 452, 454, 454, 455, 455, 505, 505, 510, 510, 510, 510, 515, 515, 526, 526]}}, "density_of_states": {"bin_width_cm-1": 40, "percent_of_modes": [1, 8, 11, 14, 8, 1, 4, 11, 7, 7, 9, 7, 7, 5, 0]}, "mean_frequency_cm-1": 278, "mean_frequency_by_element_cm-1": {"La": 132, "Pd": 178, "O": 375}, "debye_temperature_of_the_mean_frequency_K": 533, "widest_gap_cm-1": 19, "branch_groups": [{"branches": 36, "range_cm-1": [0, 228], "kinetic_energy_percent": {"La": 64, "Pd": 27}}, {"branches": 48, "range_cm-1": [247, 566], "kinetic_energy_percent": {"O": 93}}], "zero_point_energy_meV_per_atom": 51.7, "vibrational_free_energy_meV_per_atom": {"50 K": 51, "100 K": 49, "200 K": 36, "298 K": 15, "600 K": -90, "1000 K": -286}, "vibrational_entropy_J_per_K_mol_atoms": {"50 K": 2.4, "100 K": 7.4, "200 K": 17.1, "298 K": 24.8, "600 K": 40.6, "1000 K": 53.0}, "isochoric_heat_capacity_J_per_K_mol_atoms": {"50 K": 4.7, "100 K": 10.2, "200 K": 17.6, "298 K": 20.9, "600 K": 23.8, "1000 K": 24.5}, "isochoric_specific_heat_at_298_K_J_per_g_K": 0.327, "mean_on_site_force_constant_N_per_m": {"La": 181, "Pd": 300, "O": 144}, "rms_displacement_along_one_axis_at_298_K_Å": {"La": 0.079, "Pd": 0.079, "O": 0.092}, "rms_displacement_along_one_axis_at_0_K_Å": {"La": 0.034, "Pd": 0.036, "O": 0.058}, "rms_displacement_by_axis_at_298_K_Å": {"La": {"c": 0.073, "perpendicular to c": 0.082}, "Pd": {"c": 0.08, "perpendicular to c": 0.078}, "O": {"c": 0.096, "perpendicular to c": 0.09}}}, "ground_state": {"method": "r²SCAN", "program": "dft", "energy_above_hull_meV_per_atom": 38, "magnetic_order": "none"}, "notes_on_the_results": {"notes": ["The zone's boundary is listed only where a wave doubles the cell. The softest mode there has 42% of its kinetic energy on Pd, 35% on La and 23% on O, and moves the atoms mostly perpendicular to c.", "The remaining notes are on the crystal's structure and ground state.", "Another structure of this formula, one from Alexandria in space group Cmce, lies 13 meV per atom below the crystal."]}, "run_times": {"this_property": ["r²SCAN single point (28 atoms, 64 k-points): 61 s on 4 vCPUs (Intel Xeon).", "r²SCAN single point, 53 runs: from 19 s (28 atoms, 64 k-points) to 2.6 min (56 atoms, 32 k-points) on 16 vCPUs, summing to 69 min.", "r²SCAN DFPT permittivity and Born charges with their ground state (28 atoms, 36 k-points, further k-points of its own for the field's response): 78 s on 16 vCPUs (Intel Xeon).", "phonopy, phonon spectrum and thermal properties from given force constants (28 atoms): 5 s on 4 vCPUs (AMD EPYC).", "phonopy, phonon density of states from given force constants (28 atoms): 3 s on 4 vCPUs (AMD EPYC).", "phonopy, phonon dispersion from given force constants (28 atoms): 3 s on 4 vCPUs (AMD EPYC).", "Together these used 19 vCPU-hours."]}}